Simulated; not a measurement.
{"formula": "CoCuSn4", "space_group": "P4/mmm", "property": "relaxed structure and formation energy", "method": {"name": "r²SCAN", "program": "dft", "known_error": "On magnetic metals in our tests, it missed measured formation enthalpies by 0.08 eV per atom and volumes by 2% on average. Its competing phases and elements may have used any of our builds. Put on one zero, their energies agreed within 0.13 meV per atom in nine of ten, but about one magnetic run in fifty ended in another state."}, "notes": ["A learned potential took the relaxation's first steps, and DFT finished it. No distortion of lower symmetry was looked for, except any that an order of spins or orbitals brings, so the crystal may be unstable against one.", "The values with spin–orbit coupling rest on a further run, with no atom moved and the spins started along c. All the others leave it out.", "The hull is built from a list of measured and predicted phases of these elements, in the same method. Most of those were relaxed by a learned potential and then loosely by DFT, which in a few left the potential's cell as it was.", "In our tests the cohesive energies of 22 transition metals missed by 0.4 eV per atom on average, and a compound carries its elements' errors in proportion.", "The states at the Fermi level are averaged over about 0.1 eV.", "The formation energy is relative to ferromagnetic fcc Co (lower in r²SCAN than its usual form), fcc Cu and grey Sn.", "Our list of phases has no other structure of this formula, so none was compared.", "r²SCAN puts the magnetic metals Cr, Fe and Co too low in energy beside many of their compounds, so one that has been made can seem unstable, most of all where that element is among its competing phases. In our tests, the formation energies of CoSb, Co₂P, Zr₂Co, HfCo₂, FeGe, FeSi and Cr₃Si lay about 0.1 to 0.2 eV per atom above measured ones, but those of Pt's alloys with Cr or Fe (CrPt₃, FePt, FePt₃ and Fe₃Pt) lay about as far below. r²SCAN puts grey tin, the reference for Sn, about 0.1 eV per atom too far below white tin, the metal (against the real difference in Mehl et al., arXiv:2010.07168). So a metal's formation energy can be about 0.1 eV too high for each Sn atom, as our fit to measured intermetallics also finds, with a wide scatter. That changes its energy above the hull only where elemental Sn is a competing phase."], "caution": "Some of these results are doubtful; see the notes after them.", "structure": {"cell": {"a": 4.442, "c": 6.283}, "sites": [["Co", "1a", 0, 0, 0], ["Cu", "1d", 0.5, 0.5, 0.5], ["Sn", "4i", 0, 0.5, 0.2434]], "relaxed_in": "r²SCAN", "before_relaxation": {"source": "a calculated one from the Alexandria database", "space_group": "P4/mmm", "cell": {"a": 4.463, "c": 6.408}, "sites": [["Co", "1a", 0, 0, 0], ["Cu", "1d", 0.5, 0.5, 0.5], ["Sn", "4i", 0, 0.5, 0.2411]]}}, "values": {"formation_energy_eV_per_atom": 0.068, "energy_above_hull_meV_per_atom": 68, "cohesive_energy_eV_per_atom": 3.54, "band_gap_eV": 0.0, "states_at_fermi_level_per_eV_per_atom": 0.31, "unenhanced_sommerfeld_coefficient_mJ_per_K2_per_mol_of_atoms": 0.73, "density_g_per_cm3": 8.0, "volume_Å3_per_atom": 20.66, "magnetic_order": "antiferromagnetic", "kind_of_order_is_decided_in_this_method": true, "net_moment_μB_per_formula_unit": 0.0, "formation_energy_with_spin_orbit_eV_per_atom": 0.071, "band_gap_with_spin_orbit_eV": 0.0, "states_at_fermi_level_with_spin_orbit_per_eV_per_atom": 0.31, "dimensions_of_bonding": 3, "is_polar": false, "nearest_neighbours_Å": {"Co–Sn": 2.7, "Cu–Sn": 2.74}, "neighbours": {"Co": "8 Sn at 2.70 Å [cube]", "Cu": "8 Sn at 2.74 Å [cube]", "Sn": "2 Co at 2.70 Å, 2 Cu at 2.74 Å and 6 Sn (1 at 3.06, 4 at 3.14 and 1 at 3.22 Å)"}, "lowest_mixture_of_other_formulas": [{"formula": "Sn", "share_of_atoms": 0.667}, {"formula": "Co", "share_of_atoms": 0.167}, {"formula": "Cu", "share_of_atoms": 0.167}], "energy_above_that_mixture_meV_per_atom": 68}, "notes_on_the_results": {"notes": ["The relaxed crystal is itself among the listed phases, one from Alexandria.", "DFT often gives a metal weak moments that the real one lacks, so this one's may not be real."]}, "run_times": {"relaxation_and_ground_state": ["The learned potential PET-OMat, first guess at the structure, which DFT may not use (6 atoms): 8 s on 4 vCPUs (AMD EPYC).", "r²SCAN single point, 8 runs: from 8 s (6 atoms, 256 k-points, light settings) to 51 s (12 atoms, 128 k-points, spin-polarised, light settings) on 4 vCPUs (AMD EPYC), summing to 2.7 min.", "r²SCAN single point (12 atoms, 360 k-points, spin-polarised): 16 s on 16 vCPUs (AMD EPYC).", "r²SCAN relaxation, 3 runs (spin-polarised): from 9 s (6 atoms, 294 k-points, 5 steps) to 15 s (12 atoms, 150 k-points, 4 steps) on 16 vCPUs (AMD EPYC), summing to 37 s.", "r²SCAN single point (12 atoms, 128 k-points, spin-polarised, light settings): 68 s on 4 vCPUs (AMD EPYC).", "r²SCAN single point with band energies (12 atoms, 360 k-points, bands at 100 k-points, spin-polarised): 24 s on 16 vCPUs (AMD EPYC).", "r²SCAN single point with density of states (12 atoms, 5×5×5 k-mesh, 10×10×10 k-mesh for the density of states, spin-polarised): 24 s on 16 vCPUs (AMD EPYC).", "r²SCAN+SOC single point with density of states (12 atoms, 5×5×5 k-mesh, 10×10×10 k-mesh for the density of states): 55 s on 16 vCPUs (AMD EPYC).", "Together these used 58 vCPU-minutes."]}}